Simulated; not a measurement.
{"formula": "MnPd6Au12", "space_group": "R-3", "property": "electric field gradients and quadrupole couplings", "method": {"name": "r²SCAN", "program": "our DFT code", "known_error": "These runs use our DFT code's usual PAW data, as the ground state did."}, "notes": ["The gradients are for atoms at rest. Vzz is the tensor's principal value of largest size. A coupling is the size of eQVzz/h, for the isotope's tabulated quadrupole moment Q (Stone, IAEA, INDC(NDS)-0833, 2021). A site's number counts its element's sites in the structure's order.", "Spin–orbit coupling is left out, which can move the gradients at and beside Au. In our tests it moved some heavy elements' by next to nothing, and Bi's in Bi₂Se₃ by over half.", "The gradients are those of the magnetic state, whose order, uneven filling of the orbitals or slight distortion can give a site a gradient or an asymmetry that the structure's symmetry forbids. Where it makes a site's atoms differ, the largest is given. An NQR line leaves out the hyperfine field of that order, which would split it.", "The remaining notes are on the crystal's structure and ground state.", "r²SCAN can give a metal moments that are too large, or that the real one lacks, and can choose the wrong order."], "caution": "Some of these results are doubtful; see the notes after them.", "structure": {"cell": {"a": 9.756, "c": 11.756}, "sites": [["Mn", "3a", 0, 0, 0], ["Pd", "18f", 0.0336, 0.4435, 0.706], ["Au", "18f", 0.0374, 0.1847, 0.8101], ["Au", "18f", 0.065, 0.8445, 0.4137]], "relaxed_in": "r²SCAN", "starting_structure": "a calculated one from the Alexandria database"}, "values": {"sites": {"Mn": {"Vzz_1e21_V_per_m2": 1.53, "asymmetry": 0.0, "isotope": "55Mn", "quadrupole_coupling_size_MHz": 12.2, "highest_NQR_line_MHz": 3.65}, "Pd": {"Vzz_1e21_V_per_m2": 2.66, "asymmetry": 0.33, "isotope": "105Pd", "quadrupole_coupling_size_MHz": 42.4, "highest_NQR_line_MHz": 12.5}, "Au1": {"Vzz_1e21_V_per_m2": 5.95, "asymmetry": 0.88, "Vzz_axis": "at 81° to its shortest bond (to Au)", "isotope": "197Au", "quadrupole_coupling_size_MHz": 78.6, "highest_NQR_line_MHz": 44.1}, "Au2": {"Vzz_1e21_V_per_m2": 11.0, "asymmetry": 0.59, "Vzz_axis": "at 68° to its shortest bond (to Au)", "isotope": "197Au", "quadrupole_coupling_size_MHz": 146, "highest_NQR_line_MHz": 77.0}}}, "ground_state": {"method": "r²SCAN", "program": "our DFT code", "energy_above_hull_meV_per_atom": 60, "magnetic_order": "antiferromagnetic"}, "notes_on_the_results": {"notes": ["At Au1, a coarser mesh of k-points changes the gradient by 6%.", "By Löwdin's projections in our DFT code, Au1's d orbitals hold 9.76 electrons, and dxy + dx²−y² − (dxz + dyz)/2 − dz² is −0.03, with z along the axis of Vzz; Au2's d orbitals hold 9.77 electrons, and dxy + dx²−y² − (dxz + dyz)/2 − dz² is −0.05, with z along the axis of Vzz. These counts move charge from anions to cations, so they compare only between sites with like neighbours, and to about 0.03 electron. A positive imbalance makes Vzz more positive, but uneven p orbitals, which aren't counted, often outweigh it.", "The gradient at Pd is what is left of large parts that cancel. In our repeats of gradients over 0.3 × 10²¹ V/m² that passed our other checks, our DFT code's and VASP's sizes differed by over a quarter at 3 of 36 sites of Pd.", "The gradient at Au1 and Au2 is less sure than the known error says. Those of linear gold(I) were 11 to 38% too small, and those of square-planar gold(III) up to 1.9 mm/s off, most of all where the measured one is near zero.", "At Mn and Pd, a coarser mesh of k-points may change the gradient by up to a quarter, or by 0.04 × 10²¹ V/m² where it is small.", "Where the asymmetry is near 1, Vzz's sign and axis say little."]}, "run_times": {"this_property": ["Our DFT code, r²SCAN single point with electric field gradients (38 atoms, 162 k-points, spin-polarised): 12 min on 16 vCPUs (Intel Xeon).", "Our DFT code, r²SCAN single point with electric field gradients on a coarser k-mesh as a check (38 atoms, 98 k-points, spin-polarised): 58 s on 16 vCPUs (Intel Xeon).", "Our DFT code, r²SCAN single point (38 atoms, 5×5×5 k-mesh, spin-polarised): 3.5 min on 16 vCPUs (Intel Xeon).", "Together these used 4.3 vCPU-hours."]}}